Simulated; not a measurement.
{"formula": "K2LiGdCl6", "space_group": "Fm-3m", "property": "relaxed structure and formation energy", "method": {"name": "r²SCAN+rVV10", "program": "dft"}, "notes": ["A learned potential took the relaxation's first steps, and DFT finished it. No distortion of lower symmetry was looked for, except any that an order of spins or orbitals brings, so the crystal may be unstable against one.", "The hull is built from a list of measured and predicted phases of these elements, in the same method. Most of those were relaxed by a learned potential and then loosely by DFT, which in a few left the potential's cell as it was.", "The formation energy is relative to bcc K, bcc Li, ferromagnetic hcp Gd and Cl₂ molecules.", "Our list of phases has no other structure of this formula, so none was compared.", "The relaxed crystal is itself among the listed phases, one from the Materials Project.", "The gap of a halide in r²SCAN+rVV10 is typically 25 to 35% too narrow, by our tests.", "r²SCAN+rVV10 can choose the wrong magnetic order, or give one to a crystal that really has none."], "caution": "Some of these results are doubtful; see the notes after them.", "values": {"formation_energy_eV_per_atom": -2.409, "energy_above_hull_meV_per_atom": 62, "cohesive_energy_eV_per_atom": 3.97, "band_gap_eV": 4.32, "gap_is_direct": true, "least_direct_gap_eV": 4.32, "density_g_per_cm3": 2.82, "volume_Å3_per_atom": 26.84, "magnetic_order": "ferromagnetic", "kind_of_order_is_decided_in_this_method": false, "net_moment_μB_per_formula_unit": 7.0, "dimensions_of_bonding": 3, "is_polar": false, "nearest_neighbours_Å": {"Li–Cl": 2.49, "Gd–Cl": 2.63, "K–Cl": 3.62}, "neighbours": {"K": "12 Cl at 3.62 Å [KCl₁₂ cuboctahedron]", "Li": "6 Cl at 2.49 Å [LiCl₆ octahedron]", "Gd": "6 Cl at 2.63 Å [GdCl₆ octahedron]", "Cl": "1 Li at 2.49 Å, 1 Gd at 2.63 Å and 4 K at 3.62 Å"}, "lowest_mixture_of_other_formulas": [{"formula": "K2GdCl5", "space_group": "Pnma", "share_of_atoms": 0.8, "formation_energy_eV_per_atom": -2.558, "structure_is_from": "the Materials Project"}, {"formula": "LiCl", "space_group": "Fm-3m", "share_of_atoms": 0.2, "formation_energy_eV_per_atom": -2.126, "structure_is_from": "the Materials Project"}], "energy_above_that_mixture_meV_per_atom": 62}, "structure": {"cell": {"a": 10.24}, "sites": [["K", "8c", 0.25, 0.25, 0.25], ["Li", "4a", 0, 0, 0], ["Gd", "4b", 0.5, 0.5, 0.5], ["Cl", "24e", 0.2432, 0, 0]], "relaxed_in": "r²SCAN+rVV10", "before_relaxation": {"source": "a calculated one from the Alexandria database", "space_group": "Fm-3m", "cell": {"a": 10.433}, "sites": [["K", "8c", 0.25, 0.25, 0.25], ["Li", "4a", 0, 0, 0], ["Gd", "4b", 0.5, 0.5, 0.5], ["Cl", "24e", 0.2455, 0, 0]]}}, "notes_on_the_results": {"notes": ["Another state ties with parallel spins, which are shown by convention.", "Through its 6 Cl, Li shares corners with 6 Gd. Through its 6 Cl, Gd shares corners with 6 Li. That count leaves out K.", "The magnetic order is undecided, since the lowest states are too close to rank with confidence. The spins lie 7.2 Å or more apart and hardly couple, so they would be paramagnetic at all but the lowest temperatures.", "The band gap is direct, at Γ. Both edges of the gap belong to the minority spin."], "on_the_method": {"known_error": "On compounds with a large volume per atom in our tests, it missed measured formation enthalpies by 0.06 eV per atom and volumes by 1.7% on average. Its competing phases and elements may have used any of our builds. Put on one zero, their energies agreed within 0.13 meV per atom in nine of ten, but about one magnetic run in fifty ended in another state."}}, "run_times": {"relaxation_and_ground_state": ["The learned potential PET-OMat, first guess at the structure, which DFT may not use (10 atoms): 8 s on 4 vCPUs (AMD EPYC).", "r²SCAN+rVV10 single point, 7 runs (spin-polarised): from 9 s (10 atoms, 32 k-points, light settings) to 20 s (10 atoms, 4×4×4 k-mesh) on 4 vCPUs (Intel Xeon), summing to 1.9 min.", "r²SCAN+rVV10 single point (20 atoms, 108 k-points, spin-polarised): 24 s on 16 vCPUs (Intel Xeon).", "r²SCAN+rVV10 relaxation (10 atoms, 4×4×4 k-mesh, spin-polarised, 5 steps): 17 s on 16 vCPUs (Intel Xeon).", "r²SCAN+rVV10 single point with band energies (10 atoms, 6×6×6 k-mesh, bands at 20 k-points, spin-polarised): 5 s on 16 vCPUs (AMD EPYC).", "r²SCAN+rVV10 single point with band energies (10 atoms, 6×6×6 k-mesh, bands at 2 k-points, spin-polarised): 18 s on 4 vCPUs (Intel Xeon).", "Together these used 21 vCPU-minutes."]}}